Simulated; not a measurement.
{"formula": "Cs2CdH2Br6", "space_group": "C2/m", "property": "relaxed structure and formation energy", "method": {"name": "r²SCAN+rVV10", "program": "our DFT code"}, "notes": ["A learned potential took the relaxation's first steps, and DFT finished it. No distortion of lower symmetry was looked for, except any that an order of spins or orbitals brings, so the crystal may be unstable against one.", "The hull is built from a list of measured and predicted phases of these elements, in the same method. Most of those were relaxed by a learned potential and then loosely by DFT, which in a few left the potential's cell as it was.", "A label such as Br1 counts that element's sites, in the structure's order.", "The formation energy is relative to bcc Cs, hcp Cd, H₂ molecules and solid Br₂.", "Our list of phases has no other structure of this formula, so none was compared.", "The gap of a halide in r²SCAN+rVV10 is typically 25 to 35% too narrow, by our tests."], "structure": {"cell": {"a": 12.586, "b": 7.837, "c": 8.865, "beta": 130.21}, "sites": [["Cs", "4i", 0.2402, 0, 0.7291], ["Cd", "2a", 0, 0, 0], ["H", "4i", 0.3721, 0, 0.2463], ["Br", "4i", 0.3032, 0, 0.3283], ["Br", "8j", 0.0147, 0.24, 0.7957]], "relaxed_in": "r²SCAN+rVV10", "before_relaxation": {"source": "a calculated one from the Alexandria database", "space_group": "C2/m", "cell": {"a": 12.855, "b": 7.986, "c": 9.307, "beta": 127.89}, "sites": [["Cs", "4i", 0.2522, 0, 0.7613], ["Cd", "2a", 0, 0, 0], ["H", "4i", 0.3806, 0, 0.2605], ["Br", "4i", 0.3026, 0, 0.3261], ["Br", "8j", 0.0162, 0.239, 0.805]]}}, "values": {"formation_energy_eV_per_atom": -1.117, "energy_above_hull_meV_per_atom": 54, "cohesive_energy_eV_per_atom": 2.61, "band_gap_eV": 3.21, "gap_is_direct": false, "least_direct_gap_eV": 3.29, "density_g_per_cm3": 4.28, "volume_Å3_per_atom": 30.35, "magnetic_order": "none", "dimensions_of_bonding": 3, "is_polar": false, "nearest_neighbours_Å": {"H–Br": 1.45, "Cd–Br": 2.7, "Cs–Br": 3.72}, "neighbours": {"Cs": "11 Br at 3.72 to 4.11 Å [1 more Br at 4.84 Å]", "Cd": "6 Br (4 at 2.70 and 2 at 2.95 Å) [CdBr₆ octahedron, angles 87 to 93°]", "H": "1 Br at 1.45 Å, facing 2 Br at 2.65 Å (Br–H···Br 128°)", "Br1": "1 H at 1.45 Å, 1 Cd at 2.95 Å and 3 Cs (2 at 3.94 and 1 at 4.11 Å)", "Br2": "1 H at 2.65 Å (bonded to another atom), 1 Cd at 2.70 Å and 4 Cs at 3.72 to 4.03 Å"}, "lowest_mixture_of_other_formulas": [{"formula": "CsH2Br3", "space_group": "C2/c", "share_of_atoms": 0.545, "formation_energy_eV_per_atom": -0.898, "structure_is_by_analogy": true}, {"formula": "CsCdBr3", "space_group": "P6_3/mmc", "share_of_atoms": 0.455, "formation_energy_eV_per_atom": -1.498, "structure_is_from": "the Materials Project"}], "energy_above_that_mixture_meV_per_atom": 54}, "repeats": [{"of": "relaxation and ground state", "report": ["VASP relaxed Cs₂CdH₂Br₆ again in r²SCAN+rVV10, from our DFT code's structure but with its own starting spins, with VASP's own PAW files and energies of the elements. Our DFT code's values are in brackets.", "It has space group C2/m, with a = 12.598 Å (12.586 Å), b = 7.842 Å (7.837 Å), c = 8.873 Å (8.865 Å), β = 130.21° (130.21°), and no atom shifted by more than 0.005 Å within the cell.", "Formation energy: −1.118 eV per atom (−1.117).", "Volume: 30.43 Å³ per atom (30.35).", "Gap: 3.19 eV (3.21)."], "run_times": {"this_calculation": ["The learned potential PET-OMat, finite-difference Hessian to precondition DFT's relaxation (11 atoms): 7 s on 4 vCPUs (Intel Xeon)."]}}], "notes_on_the_results": {"notes": ["No moments survive from a start with parallel spins.", "The band gap is indirect, from the zone-boundary point k = (0, 0, 0.5) to Γ. The least direct gap lies at Γ. Here k is in the reciprocal axes of the conventional cell."], "on_the_method": {"known_error": "On compounds with a large volume per atom in our tests, it missed measured formation enthalpies by 0.06 eV per atom and volumes by 1.7% on average. Its competing phases and elements may have used any of our builds. Put on one zero, their energies agreed within 0.13 meV per atom in nine of ten, but about one magnetic run in fifty ended in another state."}}, "run_times": {"relaxation_and_ground_state": ["The learned potential PET-MAD, first guess at the structure, which DFT may not use (11 atoms): 11 s on 4 vCPUs (AMD EPYC).", "Our DFT code, r²SCAN+rVV10 single point (11 atoms, 3×3×3 k-mesh, spin-polarised): 19 s on 4 vCPUs (Intel Xeon).", "Our DFT code, r²SCAN+rVV10 single point (11 atoms, 5×5×5 k-mesh): 9 s on 16 vCPUs (Intel Xeon).", "Our DFT code, r²SCAN+rVV10 relaxation (11 atoms, 3×3×3 k-mesh, 8 steps): 8 s on 16 vCPUs (Intel Xeon).", "Our DFT code, r²SCAN+rVV10 single point with band energies (11 atoms, 3×3×3 k-mesh, bands at 68 k-points): 10 s on 16 vCPUs (Intel Xeon).", "Our DFT code, r²SCAN+rVV10 single point with band energies (11 atoms, 3×3×3 k-mesh, bands at 20 k-points): 19 s on 4 vCPUs (Intel Xeon).", "Together these used 10 vCPU-minutes."]}}